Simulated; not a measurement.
{"formula": "MgV8(PO4)12", "space_group": "P1", "property": "magnetic ground state among collinear orders", "method": {"name": "r²SCAN+U (U = 1 eV on V)", "program": "dft", "known_error": "On oxides and halides with a U in our tests, it told rightly whether a magnet has a net moment or is an antiferromagnet in 158 of 184, missed measured ordered moments by 0.3 μB on average, and gave an order to 10 of 11 that really have none. Its competing phases and elements may have used any of our builds. Put on one zero, their energies agreed within 0.13 meV per atom in nine of ten, but about one magnetic run in fifty ended in another state."}, "notes": ["The moments are spins alone, and a site's is that within a sphere whose radius is about 0.4 of its atom's shortest bond.", "A label such as V1 counts that element's sites, in the structure's order.", "A U can give moments to a compound with one d electron that really has none, as it does the metal SrVO₃, and VO₂, whose ions really pair."], "caution": "Some of these results are doubtful; see the notes after them.", "values": {"magnetic_order": "ferromagnetic", "kind_of_order_is_decided_in_this_method": false, "net_moment_μB_per_formula_unit": 6.0, "magnetisation_T": 0.084, "site_moments_μB": {"V1": 0.81, "V2": 0.8, "V3": 0.82, "V4": 0.77, "V5": 0.81, "V6": 0.82, "V7": 0.06, "V8": 0.07, "O6": -0.04, "O7": -0.03, "O10": -0.03, "O24": -0.03, "O33": -0.03}, "list_of_orders": [{"order": "parallel spins", "energy_meV_per_magnetic_atom": 0}, {"order": "spins opposed in none of the V2–V3 pairs at 4.59 Å, all of the V1–V4 pairs at 4.69 Å, none of the V1–V6 pairs at 5.07 Å and none of the V1–V3 pairs at 5.22 Å", "energy_meV_per_magnetic_atom": 0.8}, {"order": "spins opposed in none of the V2–V3 pairs at 4.59 Å, none of the V1–V4 pairs at 4.69 Å, none of the V1–V6 pairs at 5.07 Å and all of the V1–V3 pairs at 5.22 Å", "energy_meV_per_magnetic_atom": 0.8}, {"order": "spins opposed in all of the V2–V3 pairs at 4.59 Å, none of the V1–V4 pairs at 4.69 Å, none of the V1–V6 pairs at 5.07 Å and all of the V1–V3 pairs at 5.22 Å", "energy_meV_per_magnetic_atom": 2.5}]}, "structure": {"cell": {"a": 8.367, "b": 8.48, "c": 11.688, "alpha": 90.44, "beta": 89.94, "gamma": 90.15}, "sites": [["Mg", "1a", -0.0244, -0.0057, -0.023], ["V", "1a", 0.158, 0.7507, 0.6348], ["V", "1a", 0.165, 0.6823, 0.1356], ["V", "1a", 0.1662, 0.2513, 0.3712], ["V", "1a", 0.1719, 0.2071, 0.8635], ["V", "1a", 0.6545, 0.1916, 0.1411], ["V", "1a", 0.6579, 0.6866, 0.8749], ["V", "1a", 0.6571, 0.75, 0.3792], ["V", "1a", 0.6652, 0.2472, 0.6358], ["P", "1a", 0.0156, 0.6036, 0.398], ["P", "1a", 0.0217, 0.3282, 0.114], ["P", "1a", 0.2963, 0.8286, 0.8978], ["P", "1a", 0.3099, 0.1016, 0.6046], ["P", "1a", 0.3817, 0.9683, 0.2474], ["P", "1a", 0.4428, 0.4712, 0.2635], ["P", "1a", 0.5211, 0.6047, 0.6144], ["P", "1a", 0.5257, 0.333, 0.9008], ["P", "1a", 0.7974, 0.8252, 0.1122], ["P", "1a", 0.8017, 0.1046, 0.3969], ["P", "1a", 0.878, 0.9721, 0.7471], ["P", "1a", 0.9389, 0.4717, 0.7608], ["O", "1a", 0.0044, 0.5888, 0.6769], ["O", "1a", 0.0329, 0.4267, 0.4143], ["O", "1a", 0.0593, 0.4949, 0.0778], ["O", "1a", 0.0606, 0.6546, 0.2775], ["O", "1a", 0.0549, 0.2122, 0.0146], ["O", "1a", 0.083, 0.3876, 0.819], ["O", "1a", 0.1163, 0.7009, 0.4839], ["O", "1a", 0.1267, 0.2821, 0.2154], ["O", "1a", 0.2049, 0.1983, 0.5236], ["O", "1a", 0.2126, 0.7752, 0.7866], ["O", "1a", 0.2173, 0.9872, 0.9309], ["O", "1a", 0.2503, 0.7093, 0.991], ["O", "1a", 0.2475, 0.8818, 0.1857], ["O", "1a", 0.2703, 0.151, 0.7269], ["O", "1a", 0.2944, 0.9246, 0.5883], ["O", "1a", 0.3148, 0.0875, 0.3309], ["O", "1a", 0.3425, 0.6005, 0.6295], ["O", "1a", 0.3418, 0.4002, 0.3584], ["O", "1a", 0.3526, 0.2835, 0.9302], ["O", "1a", 0.3485, 0.5873, 0.1915], ["O", "1a", 0.4757, 0.839, 0.8835], ["O", "1a", 0.4848, 0.854, 0.3198], ["O", "1a", 0.4859, 0.1475, 0.5812], ["O", "1a", 0.4891, 0.043, 0.1543], ["O", "1a", 0.5152, 0.3549, 0.1781], ["O", "1a", 0.5272, 0.5128, 0.9136], ["O", "1a", 0.5629, 0.2888, 0.7761], ["O", "1a", 0.5653, 0.7194, 0.516], ["O", "1a", 0.5879, 0.4425, 0.5822], ["O", "1a", 0.5813, 0.5616, 0.3222], ["O", "1a", 0.6117, 0.6682, 0.7198], ["O", "1a", 0.6362, 0.2426, 0.9801], ["O", "1a", 0.6961, 0.725, 0.0288], ["O", "1a", 0.6923, 0.1588, 0.3023], ["O", "1a", 0.7336, 0.053, 0.6921], ["O", "1a", 0.7512, 0.9364, 0.4316], ["O", "1a", 0.7683, 0.2126, 0.5025], ["O", "1a", 0.7615, 0.7862, 0.2337], ["O", "1a", 0.7808, 0.0025, 0.0834], ["O", "1a", 0.8217, 0.8585, 0.8415], ["O", "1a", 0.8467, 0.3444, 0.693], ["O", "1a", 0.8394, 0.6441, 0.4215], ["O", "1a", 0.8347, 0.5395, 0.8555], ["O", "1a", 0.8439, 0.3104, 0.145], ["O", "1a", 0.9717, 0.0949, 0.8192], ["O", "1a", 0.975, 0.802, 0.0797], ["O", "1a", 0.978, 0.1099, 0.3685], ["O", "1a", 0.9818, 0.9002, 0.6539]], "relaxed_in": "r²SCAN+U (U = 1 eV on V)", "starting_structure": "a calculated one from the Materials Project"}, "ground_state": {"method": "r²SCAN+U", "program": "dft", "energy_above_hull_meV_per_atom": 25}, "notes_on_the_results": {"notes": ["By their coarse meshes of k-points, the list's energies can be several meV off.", "The magnetic order is undecided, since the lowest states are too close to rank with confidence. One of them has opposed spins and no net moment, and the values are for another.", "This is the lowest state found from 46 collinear starts. The list's distances and energies, per magnetic atom, are from rougher runs with fewer k-points, on the structure relaxed from parallel spins. With the full k-points, and relaxed only where that promised a gain, the best other state lies 0.8 meV per magnetic atom higher. The gap depends on the order: in r²SCAN+U and on the same k-points, another state, with opposed spins and no net moment, has a gap that is 0.06 eV wider. In the rougher runs, an opposed order at +2.1 meV per magnetic atom has a gap in r²SCAN+U that is 0.13 eV wider than parallel spins'. The list leaves out further states, from +1.1 up. The atoms that count as magnetic here are 3/4 of the V.", "The electrons with a U may settle in several states, and this is the lowest that a search found in this cell."]}}